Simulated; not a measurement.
{"formula": "AgIn2", "space_group": "I4/mcm", "property": "surface energy and work function", "of": {"face": "(1 1 0)", "termination": "half a plane of In, with In at 1.51 Å beneath it as cut"}, "method": {"name": "r²SCAN on a slab", "program": "dft", "known_error": "In our r²SCAN tests, work functions were 0.2 eV too low on average and up to 0.7 (37 faces of 16 crystals), and five elements' mean surface energies within 21% of measurement; compounds' are untested."}, "notes": ["The surface stress is rough: in our test on one face of a metal, it went from 0.8 to 1.9 N/m with the mesh and the thickness.", "The cut leaves half of one plane on each side, and a face that ends in a whole plane can have very different values.", "The cut breaks 21.8 In–In (3.02 to 3.54 Å) and 14.5 Ag–In (2.97 Å) bonds per nm², for the two new faces together.", "The slab is bare and stoichiometric. A learned potential (PET-OMat) chose its cut and starting positions, from which r²SCAN relaxed it. A reconstruction may have been missed, and no other thickness was tried.", "The remaining notes are on the crystal's structure and ground state.", "A real form can lie above another if it is made at high pressure or temperature. DFT can also misrank two forms, as r²SCAN puts rutile above anatase, and hcp Co above bcc."], "values": {"surface_energy_J_per_m2": 0.57, "work_function_eV": 4.05, "tensile_surface_stress_averaged_over_directions_N_per_m": 0.5, "outer_atoms_move_out_from_slab_middle_A": {"In": -0.09}}, "structure": {"cell": {"a": 6.896, "c": 5.656}, "sites": [["Ag", "4a", 0, 0, 0.25], ["In", "8h", 0.1548, 0.6548, 0]], "relaxed_in": "r²SCAN", "starting_structure": "a measured one from the Crystallography Open Database", "slab": {"atoms": 36, "thickness_A": 14.6, "surface_cell": {"a": 5.64, "b": 9.79, "gamma": 90.2}}}, "ground_state": {"method": "r²SCAN", "program": "dft", "energy_above_hull_meV_per_atom": 19, "magnetic_order": "none"}, "notes_on_the_results": {"notes": ["Another cut of this face gives 0.55 J/m², as the mean of its two sides.", "The remaining notes are on the crystal's structure and ground state.", "The crystal lies 19 meV per atom above another structure of this formula, one built by analogy with a form of AuIn₂, in space group Fm-3m."]}, "run_times": {"this_property": ["The learned potential PET-OMat, screening and relaxations of candidate slabs, 3 runs (at most 112 atoms): from 35 s (1 face) to 3.9 min (13 faces) on 16 vCPUs, summing to 5.2 min.", "r²SCAN relaxation in a fixed cell, 4 runs (cell with vacuum): from 52 s (18 atoms, 49 k-points, 3 steps) to 9.2 min (36 atoms, 28 k-points, 11 steps) on 16 vCPUs (AMD EPYC), summing to 15 min.", "r²SCAN single point, 5 runs: from 39 s (12 atoms, 840 k-points) to 4.0 min (36 atoms, 60 k-points, cell with vacuum) on 16 vCPUs (AMD EPYC), summing to 7.2 min.", "r²SCAN single point, 3 runs (6 atoms): from 70 s (1,400 k-points) to 2.0 min (1,520 k-points) on 4 vCPUs (AMD EPYC), summing to 4.4 min.", "Together these used 7.5 vCPU-hours.", "These runs were for 4 cuts of its faces together."]}}